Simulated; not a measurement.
{"formula": "Rh2AgSn2", "space_group": "P4/mbm", "property": "Bader charges", "method": {"name": "r²SCAN, with Bader's analysis of the density", "program": "our DFT code", "known_error": "In our tests on over 100 crystals, our DFT code's and VASP's mean charges of an element differed by 0.01 e in the median, and by about 0.3 e at most, in perchlorates, where our DFT code's match a calculation with all the electrons."}, "notes": ["A Bader charge is not an oxidation state: in a salt it's usually smaller, and in an alloy it also counts how the atoms share the space.", "Our own script averages the atoms' charges, and gives any maximum of the density on a bond between two like atoms of a non-metal or metalloid to those atoms.", "Electrons between the atoms, as in an electride, count as an atom's unless the density has a maximum there.", "The values leave out spin–orbit coupling."], "values": {"mean_charges_e": {"Rh": -0.68, "Ag": 0.04, "Sn": 0.67}, "mean_basin_volumes_Å3": {"Rh": 17.8, "Ag": 18.6, "Sn": 17.0}}, "structure": {"cell": {"a": 7.568, "c": 3.081}, "sites": [["Rh", "4g", 0.1402, 0.6402, 0], ["Ag", "2a", 0, 0, 0], ["Sn", "4h", 0.3428, 0.8428, 0.5]], "relaxed_in": "r²SCAN", "starting_structure": "a calculated one from the Alexandria database"}, "ground_state": {"method": "r²SCAN", "program": "our DFT code", "energy_above_hull_meV_per_atom": 67, "magnetic_order": "none"}, "run_times": {"this_property": ["Our DFT code, r²SCAN single point with Bader charges (10 atoms, 500 k-points): 34 s on 4 vCPUs (AMD EPYC)."]}}